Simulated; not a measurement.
{"formula": "C12H8Cu2N4S3", "space_group": "P2/c", "property": "Bader charges", "method": {"name": "r²SCAN+rVV10, with Bader's analysis of the density", "program": "our DFT code", "known_error": "In our tests on over 100 crystals, our DFT code's and VASP's mean charges of an element differed by 0.01 e in the median, and by about 0.3 e at most, in perchlorates, where our DFT code's match a calculation with all the electrons."}, "notes": ["Sites are numbered by element in the order of the structure's list, and are given only where an element's atoms differ by 0.05 e or more.", "A Bader charge is not an oxidation state: in a salt it's usually smaller, and in an alloy it also counts how the atoms share the space.", "Our own script averages the atoms' charges, and gives any maximum of the density on a bond between two like atoms of a non-metal or metalloid to those atoms.", "The remaining notes are on the crystal's structure and ground state.", "r²SCAN+rVV10 puts Cu's and Ag's filled d levels too high, so such a compound's gap is typically 0.6 to 1.1 eV too narrow, and can close."], "values": {"mean_charges_e": {"Cu": 0.69, "C": 0.24, "N": -1.36, "H": 0.09, "S": 0.16}, "charges_of_unlike_sites_e": {"C1": 0.0, "C2": -0.18, "C3": 0.52, "C4": -0.01, "C5": 0.54, "C6": 0.55, "N1": -1.32, "N2": -1.4, "S1": 0.21, "S2": 0.13}, "mean_basin_volumes_Å3": {"Cu": 13.3, "C": 10.5, "N": 16.2, "H": 6.2, "S": 25.6}}, "structure": {"cell": {"a": 8.961, "b": 5.658, "c": 14.464, "beta": 105.74}, "sites": [["Cu", "4g", 0.3716, 0.106, 0.0117], ["C", "4g", 0.0432, 0.1271, 0.653], ["C", "4g", 0.1043, 0.3404, 0.6955], ["C", "4g", 0.1296, 0.0052, 0.1061], ["C", "4g", 0.25, 0.4105, 0.6882], ["C", "4g", 0.3272, 0.2672, 0.6389], ["C", "4g", 0.3382, 0.4064, 0.4236], ["N", "4g", 0.2693, 0.0622, 0.5976], ["N", "4g", 0.3209, 0.4066, 0.954], ["H", "4g", 0.0702, 0.0649, 0.845], ["H", "4g", 0.0852, 0.1712, 0.072], ["H", "4g", 0.3029, 0.426, 0.2201], ["H", "4g", 0.4402, 0.3176, 0.6314], ["S", "2e", 0, 0.4669, 0.25], ["S", "4g", 0.3678, 0.1445, 0.3826]], "relaxed_in": "r²SCAN+rVV10", "starting_structure": "a measured one from the Crystallography Open Database"}, "ground_state": {"method": "r²SCAN+rVV10", "program": "our DFT code", "energy_above_hull_meV_per_atom": 256, "magnetic_order": "none"}, "notes_on_the_results": {"notes": ["The basins leave out 3% of the cell, where the density is under 0.001 electrons per bohr³.", "The remaining notes are on the crystal's structure and ground state.", "Its volume ends 7% smaller than in the measured structure from which it began. The calculation leaves out thermal and zero-point expansion."]}, "run_times": {"this_property": ["Our DFT code, r²SCAN+rVV10 single point with Bader charges (58 atoms, 60 k-points): 46 s on 16 vCPUs (AMD EPYC)."]}}